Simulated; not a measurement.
{"formula": "Si", "space_group": "Cmcm", "property": "refractive index and optical absorption", "method": {"name": "r²SCAN by independent particles, moved to HSE06's gap, without excitons, local fields, phonons or spin–orbit coupling", "program": "dft", "known_error": "In our tests on 54 crystals with direct gaps over 1.2 eV, it missed the refractive index measured below the gap by 3% on average, while Abbe numbers were about a quarter too high, and absorption near the edge was often only half the measured."}, "notes": ["The onsets share the error of HSE06's gap. In our tests on 150 semiconductors to which it gave 1 to 4 eV, HSE06 missed the measured gap by 0.3 eV on average, and was up to about 1 eV too narrow in ionic ones.", "The remaining notes are on the crystal's structure and ground state.", "A crystal with this formula and space group has been made, but this one began from another, predicted structure, and needn't have the same arrangement of atoms.", "The gap in r²SCAN is typically 20 to 30% too narrow, by our tests."], "caution": "Some of these results are doubtful; see the notes after them.", "values": {"refractive_index_at_long_wavelengths": 3.37, "electronic_permittivity": 11.3, "refractive_index_at_589_nm": 3.88, "refractive_index_at_589_nm_by_polarisation": {"along a": 3.8, "along b": 3.81, "along c": 4.03}, "birefringence_at_long_wavelengths": 0.108, "birefringence_at_589_nm": 0.234, "abbe_number": null, "onset_of_direct_absorption_at_1_per_μm_eV": 2.22, "onset_above_band_gap_eV": 0.71, "onset_of_direct_absorption_at_10_per_μm_eV": 2.8, "direct_absorption_at_589_nm_per_μm": 0.72, "efficiency_of_an_ideal_solar_cell_0.5_μm_thick_by_direct_absorption_percent": 13.5}, "measured": ["Measured on Si (cubic, Fd-3m): electronic permittivity 11.7.", "Measured on Si (phase not stated): electronic permittivity 12 (below interband, above phonon frequencies).", "Measured on Si (Fd-3m): refractive index 3.48 (at 1550 nm).", "Measured on Si (Fd-3m): refractive index 3.49 (at 1350 nm).", "Measured on Si (Fd-3m): refractive index 3.5 (mid-infrared).", "Measured on Si (Fd-3m): refractive index 3.42 (mid-infrared).", "Measured on Si (diamond, Fd-3m): refractive index 3.4 (300 K).", "Measured on Si (Fd-3m): refractive index 3.5 (typical value).", "Measured on Si (diamond, Fd-3m): refractive index 3.45 (298 K).", "Measured on Si (Fd-3m): refractive index 3.5 (at 1300 nm).", "Measured on Si (Fd-3m): refractive index 3.45 (infrared)."], "structure": {"cell": {"a": 3.844, "b": 17.327, "c": 7.459}, "sites": [["Si", "4c", 0, 0.1985, 0.25], ["Si", "4c", 0, 0.7765, 0.25], ["Si", "8f", 0, 0.1312, 0.5205], ["Si", "8f", 0, 0.4428, 0.086]], "relaxed_in": "r²SCAN", "starting_structure": "a calculated one from the Open Quantum Materials Database"}, "ground_state": {"method": "r²SCAN", "program": "dft", "energy_above_hull_meV_per_atom": 48, "magnetic_order": "none"}, "notes_on_the_results": {"notes": ["Every transition is moved up by 0.37 eV, which makes the least direct gap 1.63 eV, as in HSE06. The band gap in HSE06 is 1.52 eV, and without phonons nothing is absorbed between the two.", "The transition across r²SCAN's least direct gap, at Γ, is weak: its Kane energy 2|p|²/m is 0.04 eV, as a mean over polarisations (0.00 along a, 0.12 along b and 0.00 along c). The first transition at that point whose mean Kane energy is 1 eV or more lies 0.63 eV higher.", "Direct absorption that is under 1 per μm, but can still matter in a thick piece, begins at the least direct gap of 1.63 eV.", "Some polarisation reaches 1 per μm at 2.08 eV, and each has done so by 2.28 eV. But they don't all reach it at once until 2.57 eV. By axis, it is first reached at 2.08 eV along a, 2.28 eV along b and 2.22 eV along c.", "Up to 9 eV, the mean ε₂, smoothed by 0.1 eV, has a peak of 34 at 4.3 eV.", "Light of 589 nm lies above the direct gap, so the index there is the real part of a complex one, which we haven't tested and which can change fast with the wavelength. The mean index rises by 0.5182 from 656 to 486 nm, for an Abbe number of 5.6, which doesn't count, since the crystal absorbs at or near those wavelengths.", "Sunlight (AM1.5G) offers 28.5 mA/cm² above the band gap of 1.52 eV, of which a film 500 nm thick on a mirror, with no reflection at its front, absorbs 12.3 by direct transitions. With only the radiative loss of a perfect absorber with that gap, a film's efficiency would be 13.5%.", "The remaining notes are on the crystal's structure and ground state.", "Another structure of this formula, a measured one (COD 4104917) in space group Fd-3m, lies 48 meV per atom below the crystal."]}, "run_times": {"this_property": ["HSE06 single point with band energies (12 atoms, 80 k-points, bands at 6 k-points): 16 s on 16 vCPUs (AMD EPYC).", "r²SCAN single point with independent-particle optics (12 atoms, 80 k-points, 72 bands, k·p interpolation between the k-points): 34 s on 4 vCPUs (AMD EPYC).", "r²SCAN single point with independent-particle optics (12 atoms, 80 k-points, 1 k-point for the optics, 18 empty bands): 9 s on 4 vCPUs (AMD EPYC).", "Together these used 7.1 vCPU-minutes."]}}